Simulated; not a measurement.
{"material": "A free film of polar orthorhombic (Pca2₁) HfO2 with (100) faces, 6 layers of cations thick, at -1.5% biaxial strain, bare", "series": ["A free film of polar orthorhombic (Pca2₁) HfO2 with (100) faces, 6 layers of cations thick, bare. What changes is the strain.", "A free film of HfO2 with faces that come from the fluorite cube's {100}, 6 layers of cations thick, at -1.5% biaxial strain, bare. What changes is the phase and its face.", "A free film of a compound in the phase polar orthorhombic (Pca2₁) with (100) faces, 6 layers of cations thick, at -1.5% biaxial strain, bare. What changes is the compound."], "method": "Plane-wave PAW DFT in VASP 6.6.1, with static nuclei and a 600 eV cutoff, on a neutral periodic film of Hf12O24 with 14 Å of vacuum and a dipole correction. It was cut from the crystal's r²SCAN+rVV10 structure (indexed on a cell of 5.225, 5.015 and 5.038 Å at 90.0°, 90.0° and 90.0°), with a face of 4.939 × 4.963 Å at 90.0°. Energies are on a 2×2 k-mesh that is shifted off Γ. Levels are on a 2×2 one with Γ, which can miss a band's edge, and so are HSE06's energies, as differences from r²SCAN+rVV10's. One-shot HSE06 is HSE06's energy and levels on r²SCAN+rVV10's orbitals, without self-consistency. There is no vibrational energy, substrate or electrode. The learned potential PET-MAD, with an electrostatic term of ours, relaxed 152 arrangements of a face on 1 cut between the layers of cations, with the inside held, and then 10 whole films. It also relaxed 22 starts made from the forms that like films take at another thickness or strain, in a smaller cell or in a like compound. With steps from PET-MAD, r²SCAN+rVV10 relaxed 1 structure. No larger cell was searched, and no other phase unless this film or a like one fell into it. Every atom was free, with no symmetry. The other functionals' values are single points on that structure and on its crystal's. By our own marks, a film keeps its phase if at most a twentieth of its middle layers' bonds break, as few are new, and as vectors they lie within 0.35 Å of the crystal's on average. A bond that moves by over 1.2 Å counts as broken.", "known_errors": ["r²SCAN+rVV10's bare surface energies, as means over Wulff shapes, against 17 measured on oxides, nearly all by calorimetry on powders: 28% off on average (our mark is 25%), and 7 are too large in size; the changes between them are 79% off (mark 50%), and 37 of 49 go the right way. This missed our marks. The measurements disagree too: monoclinic ZrO2 has 3.45 J/m² by its heat of solution (Radha et al., 2009), and 1.93 by that of adsorbing water (Drazin and Castro, 2015).", "r²SCAN+rVV10's shifts of the outer atoms, against 18 from diffraction on TiO2, Al2O3, MgO and ZnO: 64% off on average (our mark is 40%), and 12 are too large in size; 16 of 18 have the right sign. This missed our marks.", "The crystals' ionisation energies in HSE06, one-shot or self-consistent, against 9 from photoemission on oxides and GaN: 7% off on average (our mark is 10%), and 3 are too large in size; the changes between them are 71% off (mark 50%), and 24 of 27 go the right way. This missed our marks.", "A search with twice the effort, from another seed, found a lower form, by over 0.02 J/m², in 0 of 40 bare films that keep their phase. The largest gain was 0.00 J/m², or 0% of their mean surface energy.", "The records give the forms so found, but a film with no such start may have missed as much.", "In PBEsol, Quantum ESPRESSO's energies for each area differ from VASP's by 1.1% on average, in 82 of our bare films.", "On average over the 348 of our bare HfO2 films that had both, one-shot HSE06 differs from self-consistent HSE06 by 0.3% in the energy for each area, +0.05 eV (+0.6%) in the ionisation energy and +0.13 eV (+2.5%) in the gap.", "Another code, our DFT code, with its own PAW files, puts the polar, antipolar and tetragonal crystals' r²SCAN+rVV10 energies over the monoclinic's within 2.1 meV per cation of VASP's, and within 3.5%."], "thickness_at_the_crystal's_density_nm": 1.58, "r²SCAN+rVV10_phase": "Of the 42 bonds that its middle has as cut, it has broken 0, and it has made 0 new. As vectors they lie 0.09 Å from the crystal's. The coordination there is 6.6. So it keeps its phase.", "energies": {"about": "The film's energy over that of its crystal under the same strain, for the area of its two faces, so it's their mean.", "surface_energy_J_per_m2": {"r²SCAN+rVV10": 2.014, "r²SCAN": 1.719, "PBEsol": 1.651, "LDA": 1.937, "one-shot HSE06": 1.543, "HSE06": 1.535, "spread_as_percent_of_the_main_value": 24}, "the_compound's_usual_phase": "monoclinic (P2₁/c)", "the_film's_energy_over_that_phase's_crystal_meV_per_cation": {"r²SCAN+rVV10": 579.5, "r²SCAN": 528.6, "PBEsol": 501.6, "LDA": 543.1, "one-shot HSE06": 490.5, "HSE06": 489.1}, "its_own_crystal's_part_of_that_meV_per_cation": {"r²SCAN+rVV10": 65.9, "r²SCAN": 90.2, "PBEsol": 80.7, "LDA": 49.3, "one-shot HSE06": 97.0, "HSE06": 97.7}}, "r²SCAN+rVV10_stress": {"about": "The film's stress beyond its crystal's, as the mean of its two faces. It's positive where a face would shrink, and x is along the cell's first axis.", "surface_stress_N_per_m": {"xx": 1.12, "yy": 0.78, "xy": -5.57}, "the_crystal's_own_GPa": {"xx": -6.67, "yy": -6.82, "xy": 0.02}}, "r²SCAN+rVV10_polarisation": {"cations'_mean_shift_against_the_anions_along_x_y_and_the_normal_A": {"in_the_crystal": [0.0, -0.306, 0.0], "in_the_film's_middle": [0.006, -0.271, 0.0]}, "about_that_shift": "The film's is the crystal's, plus the mean change in each middle cation's offset from the centre of the 8 anions that are its nearest in the unstrained crystal.", "that_shift_in_the_middle_along_the_crystal's_as_percent_of_it": 88}, "levels_eV": {"the_top's_vacuum_over_the_bottom's": {"r²SCAN+rVV10": 0.0, "r²SCAN": 0.0, "PBEsol": 0.0, "LDA": 0.0, "HSE06": 0.0}, "about_the_edges": "Against the vacuum beside each face. The film's own edges are its last filled and first empty levels, wherever in the film they lie. The crystal's edges are those of the bulk, placed by the mean potential at the middle layers' cations, so they leave out surface states and confinement.", "the_film's_own_edges": {"r²SCAN+rVV10": {"top": {"ionisation_energy": 7.82, "electron_affinity": 3.45}, "bottom": {"ionisation_energy": 7.82, "electron_affinity": 3.45}, "gap": 4.38}, "one-shot HSE06": {"top": {"ionisation_energy": 8.6, "electron_affinity": 2.98}, "bottom": {"ionisation_energy": 8.6, "electron_affinity": 2.98}, "gap": 5.62}, "HSE06": {"top": {"ionisation_energy": 8.55, "electron_affinity": 3.05}, "bottom": {"ionisation_energy": 8.56, "electron_affinity": 3.05}, "gap": 5.51}}, "the_crystal's_edges": {"r²SCAN+rVV10": {"top": {"ionisation_energy": 8.14, "electron_affinity": 3.15}, "bottom": {"ionisation_energy": 8.14, "electron_affinity": 3.15}, "gap": 5.0}, "one-shot HSE06": {"top": {"ionisation_energy": 8.9, "electron_affinity": 2.64}, "bottom": {"ionisation_energy": 8.9, "electron_affinity": 2.64}, "gap": 6.26}, "HSE06": {"top": {"ionisation_energy": 8.9, "electron_affinity": 2.74}, "bottom": {"ionisation_energy": 8.9, "electron_affinity": 2.75}, "gap": 6.16}}}, "r²SCAN+rVV10_structure": {"about": "Coordinations are Hoppe's effective ones, with their weighted bond lengths. An anion's charge is Bader's, with its hydrogens'. A face's anions are those down to 1.2 Å under its outer layer of cations.", "space_group_within_0.05_A": "Pc", "its_cut_leaves_two_like_faces": true, "the_crystal": {"coordination": 6.8, "bond_A": 2.12, "bader_charge_e": 2.65, "anions": ["4 O on 3 cations at 2.09 Å, -1.32 e", "4 O on 4 cations at 2.16 Å, -1.33 e"]}, "layers_of_cations_from_the_top": {"coordination": [4.9, 6.3, 6.6, 6.6, 6.3, 4.9], "bond_A": [2.035, 2.1, 2.112, 2.112, 2.1, 2.035], "bader_charge_e": [2.58, 2.65, 2.65, 2.65, 2.65, 2.58]}, "spacings_between_them_A": [2.681, 2.662, 2.654, 2.662, 2.681], "their_changes_from_the_crystal's_percent": [1.6, 0.8, 0.6, 0.8, 1.5], "each_face's_anions_and_any_foreign_ones_inside": {"top": ["2 O on 2 cations at 2.00 Å, -1.26 e", "1 O on 3 cations at 2.05 Å, -1.29 e", "1 O on 4 cations at 2.20 Å, -1.33 e"], "bottom": ["2 O on 2 cations at 2.00 Å, -1.26 e", "1 O on 3 cations at 2.05 Å, -1.29 e", "1 O on 4 cations at 2.20 Å, -1.33 e"]}, "cell_A": [[4.939, 0.0, 0.0], [0.0, 4.963, 0.0], [0.0, 0.0, 29.4]], "fractional_positions": {"O": "0.4975 0.9949 0.7625; 0.0099 0.5360 0.7558; 0.9542 0.0794 0.7000; 0.4779 0.5005 0.6909; 0.4740 0.0024 0.6736; 0.9469 0.5956 0.6615; 0.0698 0.1080 0.6106; 0.5398 0.5023 0.5960; 0.5424 0.0032 0.5854; 0.0720 0.6132 0.5695; 0.9324 0.1154 0.5209; 0.4630 0.5028 0.5043; 0.4630 0.0028 0.4957; 0.9324 0.6154 0.4791; 0.0718 0.1132 0.4305; 0.5423 0.5031 0.4146; 0.5396 0.0023 0.4040; 0.0697 0.6080 0.3894; 0.9466 0.0956 0.3385; 0.4737 0.5024 0.3264; 0.4775 0.0006 0.3091; 0.9538 0.5794 0.3000; 0.0094 0.0359 0.2442; 0.4970 0.4948 0.2375", "Hf": "0.2602 0.2515 0.7303; 0.7415 0.7650 0.7234; 0.7395 0.2535 0.6413; 0.2677 0.7562 0.6301; 0.2705 0.2527 0.5510; 0.7357 0.7540 0.5393; 0.7356 0.2540 0.4607; 0.2705 0.7527 0.4490; 0.2674 0.2561 0.3699; 0.7393 0.7535 0.3587; 0.7411 0.2650 0.2766; 0.2599 0.7515 0.2697"}}, "run_times": ["a crystal's r²SCAN+rVV10 relaxation in VASP, with steps from PET-MAD, 2 runs (12 atoms): 430 to 588 s each on 8 vCPUs (AMD EPYC).", "a search of the faces with the learned potential PET-MAD, 2 runs (36 atoms): 113 to 233 s each on 16 vCPUs (AMD EPYC).", "a film's r²SCAN+rVV10 relaxation in VASP, with steps from PET-MAD (36 atoms): 711 s on 16 vCPUs (Intel Xeon).", "relaxations with the learned potential PET-MAD, 2 runs (36 atoms): 27 to 71 s each on 8 vCPUs (AMD EPYC, Intel Xeon).", "a film's single points in VASP, in r²SCAN+rVV10, r²SCAN, PBEsol and the LDA, with Bader's charges by critic2 (36 atoms): 456 s on 16 vCPUs (AMD EPYC).", "a film's one-shot HSE06 single point in VASP, after one in r²SCAN+rVV10 (36 atoms): 244 s on 16 vCPUs (AMD EPYC).", "a film's HSE06 single point in VASP, after one in r²SCAN+rVV10 (36 atoms): 1,499 s on 32 vCPUs (Intel Xeon).", "a crystal's single points in VASP, in r²SCAN+rVV10, r²SCAN, PBEsol and the LDA, with Bader's charges by critic2, 3 runs (12 atoms): 131 to 257 s each on 8 vCPUs (AMD EPYC).", "a crystal's one-shot HSE06 single point in VASP, after one in r²SCAN+rVV10, 4 runs (12 atoms): 76 to 135 s each on 8 vCPUs (AMD EPYC).", "a crystal's HSE06 single point in VASP, after one in r²SCAN+rVV10, 2 runs (12 atoms): 544 to 621 s each on 16 vCPUs (AMD EPYC).", "a crystal's HSE06 single point in VASP, after one in r²SCAN+rVV10, 2 runs (12 atoms): 583 to 599 s each on 32 vCPUs (AMD EPYC).", "a crystal's r²SCAN+rVV10 relaxation in VASP, with steps from PET-MAD (12 atoms): 473 s on 16 vCPUs (AMD EPYC).", "a crystal's single points in VASP, in r²SCAN+rVV10, r²SCAN, PBEsol and the LDA, with Bader's charges by critic2 (12 atoms): 176 s on 16 vCPUs (AMD EPYC)."]}